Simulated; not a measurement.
{"property": "adsorption energy", "adsorbate": "CH2F2", "adsorbate_name": "difluoromethane", "adsorbate_formula": "CH2F2", "surface": "bare C54-TiSi₂(001)", "series": ["Adsorption of the fluoromethanes on bare C54-TiSi₂(001), changing the number of F", "Adsorption of compounds of C on bare C54-TiSi₂(001), changing the ligands", "Adsorption of CH2F2 on bare silicides and aluminides, changing the compound"], "definition": "The energy of the slab with one adsorbate, less those of the relaxed clean slab and the free adsorbate, so that a negative one means binding. It has no zero-point, thermal or spin–orbit term.", "method": "Plane-wave PAW DFT, with a dipole correction and Gaussian smearing of 0.2 eV, extrapolated to none. r²SCAN+rVV10 relaxed the slabs at a cutoff of 570 eV with a shifted 2×2 mesh, and their energies are single points with a Γ-centred 3×3 mesh. rev-vdW-DF2, vdW-DF2 and optB88-vdW each relaxed the lowest structure and its references again, with no search of its own (so a looser form may be lower in it) and with the slab scaled to its own lattice, at 510 eV (570 for vdW-DF2 and optB88-vdW). The free adsorbate is in a box, at Γ with 0.01 eV of smearing. The DFT code's cutoffs are the middle of a smooth edge, and its single points have its search for lower electronic states. The slab's runs have no spin.", "slab": "The slab was cut from the bulk crystal, with 4 atomic layers. The lowest 2 are held at the bulk's places. Its cell has 32 Ti and 64 Si, and one adsorbate on one side, which is 0.64 per nm².", "search": "The learned potential PET-MAD with D3 and another learned potential proposed poses from 208 starts and 48 further moves. DFT took a few steps in 10 trials, and went on to relax 5. The search was for the whole molecule, and didn't look for its reactions, whose products may lie much lower. Starts were put in contact, so a barrier may lie between the gas and a structure here.", "known_errors": "This sort of face wasn't checked against measurements. On others r²SCAN+rVV10 mostly bound small adsorbates too strongly, with mean errors of 23% for atoms, radicals and CO on bare metals, 31% for other molecules there and 41% on bare conducting compounds. Against the RPA on its own structures, on Cu, Ru, Mo and TiN, r²SCAN+rVV10 bound molecules more strongly by 0.42 eV on average (44%, in 38 cases), and atoms and radicals by 0.45 eV (12%, in 17). rev-vdW-DF2 did so by 21% and 13%. In 70 random cases, two searches that were at least as thorough as this one differed by over 0.05 eV in five (by up to 1.2 eV, or about 50%), and in a sixth only one of them found a minimum with the molecule whole. So a lower structure is missed in a few per cent or more. In 25 cases, 1.3 to 2 times the area moved the energy by 0.02 eV on average (1%), and 0.19 at most. On ten metallic faces two more held layers moved CO's and O's energies by 0.06 eV on average (2%), and by 0.13 at most.", "notes": ["This four-layer slab takes a slight (2×1) distortion, which is calculated and not a measured one.", "The energies here count from a higher, metastable form."], "adsorption_energy_eV": {"r²SCAN+rVV10": -0.62, "rev-vdW-DF2": -0.52, "vdW-DF2": null, "optB88-vdW": -0.58}, "why_null": {"vdW-DF2": "The slab doesn't keep its form in that functional, where atoms of the clean one moved by up to 1.4 Å."}, "agreement": "The 3 functionals agree on the sign. They span 0.10 eV, or 16% of r²SCAN+rVV10's value.", "log10_of_the_desorption_rate_per_s": {"about": "Only an estimate, which takes the binding energy for the barrier. Its prefactor of 1e16 per second is assumed, and could be off by two or three powers of ten. Each 0.1 eV of error in the energy is about another, and r²SCAN+rVV10 mostly binds too strongly, so the true rate is probably higher, and may lie outside the range. A reaction may come first.", "150 °C": {"r²SCAN+rVV10": 9, "range_over_the_functionals": [9, 10]}, "300 °C": {"r²SCAN+rVV10": 11, "range_over_the_functionals": [11, 11]}}, "in_r²SCAN+rVV10": {"geometry": {"about": "A bond here is a distance within 0.4 Å of the sum of two covalent radii, or 0.3 Å with H.", "binding": "1 of its F is bonded to 1 Ti of the surface.", "bonds_to_the_surface": {"adsorbate F (which had bonds to 1 C) to surface Ti": {"ang": [2.22], "bond_index_ICOBI": [0.17]}}, "height_of_its_lowest_F_over_the_outermost_Si_and_Ti_ang": 2.26, "its_most_changed_bonds_free_and_adsorbed_ang": {"C–F": [[1.359, 1.414], [1.36, 1.34]], "C–H": [[1.092, 1.089], [1.092, 1.09]]}, "largest_move_in_the_slab_but_for_H_ang": {"Ti": 0.08}, "shortest_distance_to_its_periodic_images_ang": 10.79}, "parts_of_the_energy_eV": {"straining_the_slab": 0.03, "straining_the_adsorbate": 0.05, "joining_the_two_in_those_shapes": -0.7}, "rVV10's_term_within_the_whole_eV": -0.16, "bader_charges_e": {"net_on_the_adsorbate's_atoms": -0.04, "at_its_closest_bonds_before_and_after": {"adsorbate F (which had bonds to 1 C)": [-0.67, -0.7], "surface Ti": [1.23, 1.31]}}, "dipole_of_the_free_adsorbate_debye": 1.88, "work_function_clean_and_covered_eV": [3.84, 3.68], "d_band_centre_of_the_clean_site_from_the_fermi_level_eV": {"Ti": 0.97}, "vibrations": {"about": "Harmonic and unscaled. The slab is fixed but for atoms bonded to the adsorbate (unless 6.5 or more times as heavy as their partner), so some modes are partly the slab's. The zero-point change is with all of it fixed. The adsorbed list has only modes with over 12% of their kinetic energy on the adsorbate. Modes against the surface are rough, and those under 100 cm⁻¹ aren't listed.", "free_per_cm": [3103, 3029, 1525, 1446, 1267, 1182, 1109, 1067, 528], "adsorbed_per_cm": [3147, 3050, 1508, 1420, 1241, 1164, 1139, 909, 536, 144, 117], "change_of_zero_point_energy_on_adsorption_eV": 0.02}, "other_relaxed_structures": [{"binding": "1 of its F is bonded to 1 Ti of the surface.", "closest_bonds": ["adsorbate F (which had bonds to 1 C) to surface Ti, 2.25 Å"], "energy_from_the_same_zero_eV": -0.58}], "structure": {"about": "In Å, from the slab's nearest atom, with z along the outward normal.", "cell_ang": [[12.547, 0.0, 0.0], [-1.763, 12.492, 0.0], [0.0, 0.0, 23.0]], "adsorbate": ["C 0.36 0.86 3.14", "H -0.01 1.85 2.88", "H 1.44 0.74 3.08", "F -0.20 -0.04 2.21", "F -0.10 0.48 4.35"], "nearest_atoms_of_the_slab": ["Ti 0.00 0.00 0.00", "Si -0.88 2.69 0.01", "Si 1.91 1.93 -0.01", "Si 0.85 -2.46 -0.09", "Si -2.73 0.69 -0.10", "Si 2.77 -0.45 -0.01", "Si -1.68 -2.37 -0.09", "Ti 1.05 4.59 -0.08", "Ti 4.65 1.48 -0.09", "Si -0.43 1.30 -2.15"]}}, "as_the_other_functionals_relaxed_it": {"rev-vdW-DF2": {"lattice_longer_by_percent": 0.6, "bond_from_its_F_to_Ti_ang": 2.25}, "optB88-vdW": {"lattice_longer_by_percent": 1.0, "bond_from_its_F_to_Ti_ang": 2.26}}, "orbital_levels_from_the_vacuum_eV": {"about": "An empty level within 1.2 eV of the vacuum is left out.", "r²SCAN+rVV10": {"free_adsorbate": {"highest_filled": -8.54}}}, "runs_below": "They are those on the slab with its adsorbate, and any that ran out of memory. The references' had like inputs, and are left out with their warnings. The first steps were stopped after six on purpose, which the DFT code can call a failure.", "run_times": ["relaxations with a learned potential, and not DFT (101 atoms): 31 s on one shared H100.", "search for poses with the learned potential PET-MAD-S 1.6.0 and D3 (101 atoms): 1,369 s on 16 vCPUs (AMD EPYC).", "r²SCAN+rVV10 first steps from several poses in the DFT code, 3 runs (101 atoms): 605 to 815 s each on 8 vCPUs (AMD EPYC, Intel Xeon).", "r²SCAN+rVV10 relaxation, 5 runs (101 atoms): 75 to 1,362 s each on 8 vCPUs (AMD EPYC, Intel Xeon).", "r²SCAN+rVV10 forces at displaced structures, for vibrations, in the DFT code (101 atoms): 4,654 s on 8 vCPUs (Intel Xeon).", "run in the DFT code that needed more memory, 2 runs: 457 to 866 s each on 8 vCPUs (AMD EPYC, Intel Xeon).", "r²SCAN+rVV10 single point (101 atoms): 445 s on 16 vCPUs (AMD EPYC).", "r²SCAN+rVV10 single point, 2 runs (101 atoms): 254 to 327 s each on 8 vCPUs (AMD EPYC).", "rev-vdW-DF2 relaxation (101 atoms): 619 s on 8 vCPUs (Intel Xeon).", "rev-vdW-DF2 single point (101 atoms): 213 s on 8 vCPUs (Intel Xeon).", "vdW-DF2 relaxation (101 atoms): 807 s on 8 vCPUs (Intel Xeon).", "vdW-DF2 single point (101 atoms): 181 s on 8 vCPUs (Intel Xeon).", "optB88-vdW relaxation (101 atoms): 404 s on 8 vCPUs (AMD EPYC).", "optB88-vdW single point (101 atoms): 240 s on 8 vCPUs (Intel Xeon)."]}